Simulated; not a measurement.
{"formula": "Ba2AgCuS2F2", "space_group": "P-4m2", "property": "piezoelectric response", "method": {"name": "r²SCAN, from the Berry phases and stresses of strained cells, the Born charges and the vibrations at Γ, at 0 K", "program": "dft", "known_error": "In our tests of r²SCAN on three crystals like wurtzite, d₃₃ was 2 to 20% from the measured one, and a soft crystal's coefficients, or those whose electrons' and atoms' parts largely cancel, can be much further off."}, "notes": ["The remaining notes are on the crystal's structure and ground state.", "r²SCAN puts Cu's and Ag's filled d levels too high, so such a compound's gap is typically 0.6 to 1.1 eV too narrow, and can close."], "values": {"largest_longitudinal_e_C_per_m2": null, "largest_longitudinal_d_pC_per_N": null, "largest_shear_d_pC_per_N": null, "size_of_hydrostatic_d_pC_per_N": null, "largest_longitudinal_g_mV_m_per_N": null, "largest_thickness_coupling_k2_percent": null, "largest_shear_thickness_coupling_k2_percent": null, "largest_clamped_film_e31f_C_per_m2": null, "largest_harvesting_figure_GPa": null, "e_C_per_m2": null, "d_pC_per_N": null}, "structure": {"cell": {"a": 4.184, "c": 9.2}, "sites": [["Ag", "1a", 0, 0, 0], ["Ba", "2g", 0, 0.5, 0.3279], ["Cu", "1b", 0.5, 0.5, 0], ["S", "2g", 0, 0.5, 0.8383], ["F", "1c", 0.5, 0.5, 0.5], ["F", "1d", 0, 0, 0.5]], "relaxed_in": "r²SCAN", "starting_structure": "a calculated one from the Open Quantum Materials Database"}, "ground_state": {"method": "r²SCAN", "program": "dft", "energy_above_hull_meV_per_atom": 32, "magnetic_order": "none"}, "notes_on_the_results": {"notes": ["No reliable coefficients were found. A vibration at Γ is imaginary, at 60i cm⁻¹, so in r²SCAN the crystal would distort, unless zero-point motion or heat holds it. The response to a strain is given only at a minimum. That vibration's kinetic energy is 39% Cu, 34% S, 15% Ag and 11% Ba. Moving the atoms along the vibration at 60i cm⁻¹ would lower the space group to Pm or C2, or further, depending on how its components are combined."]}, "run_times": {"this_property": ["r²SCAN DFPT Γ-point phonons, permittivity and Born charges with their ground state (8 atoms, 100 k-points, further k-points of its own for the field's response): 29 s on 16 vCPUs (AMD EPYC)."]}}